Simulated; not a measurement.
{"formula": "BiI3", "space_group": "R-3", "property": "relaxed structure and ground state", "method": {"name": "BLYP", "program": "dft", "in_general": "The crystal is relaxed with density functional theory in a plane-wave PAW code, using BLYP, a GGA functional, with spin. DFT starts from a learned potential's guess (PET-MAD or PET-OMat) where that lies near the starting structure, and from the starting structure too where the guess goes far. A few collinear magnetic orders are tried wherever a moment survives, and the relaxation keeps the starting symmetry unless such an order lowers it. All this is at 0 K, for perfectly ordered crystals, without zero-point energy, spin–orbit coupling, a Hubbard U or long-range dispersion forces.", "caveats": ["Spin–orbit coupling, which is left out, may narrow this gap. In our tests on 266 insulators with bismuth, pooled over methods from PBE and r²SCAN to hybrids and G₀W₀, it took 0.45 eV off the gap in the median, and up to 1.7."]}, "caution": "Some of these results are doubtful; see the notes after them.", "values": {"volume_Å3_per_atom": 89.2, "density_g_per_cm3": 2.74, "formation_energy_eV_per_atom": -0.492, "band_gap_eV": 2.4, "least_direct_gap_eV": 2.48, "magnetic_order": "none"}, "structure": {"cell": {"a": 8.132, "c": 37.378}, "sites": [["Bi", "6c", 0, 0, 0.1667], ["I", "18f", 0.0309, 0.3333, 0.8827]], "relaxed_in": "BLYP", "starting_structure": "a measured one from the Crystallography Open Database", "before_relaxation": {"space_group": "R-3", "cell": {"a": 7.516, "c": 20.718}, "sites": [["Bi", "6c", 0, 0, 0.1667], ["I", "18f", 0.002, 0.3415, 0.9195]]}}, "measured": ["The calculation began from the structure of COD 8104287 (Zeitschrift für Kristallographie 123, 67, 1966)."], "notes_on_the_results": {"notes": ["Relaxed BiI₃: space group R-3, 8 atoms in the primitive cell, 89.20 Å³ per atom, 2.74 g/cm³", "Neighbours: Bi has 6 I at 3.18 Å [BiI₆ octahedron, angles 85 to 96°]. I has 2 Bi at 3.18 Å (95° apart).", "The strongest bonds, judged by their lengths, form layers.", "DFT ends in this structure from a learned potential's guess, which lay near the starting structure.", "Formation energy: −0.492 eV per atom, from rhombohedral Bi (space group R-3m) and solid I₂ (space group Cmce).", "Magnetism: no moments survive from a start with parallel spins.", "Band gap (BLYP): 2.40 eV, indirect, from a point near k = (0.41, 0.19, 0.22) to the zone-boundary point k = (0, 0, 1.5). The least direct gap is 2.48 eV, at the zone-boundary point k = (0, 0, 1.5). Spin–orbit coupling, which is left out, may narrow this gap. In our tests on 266 insulators with bismuth, pooled over methods from PBE and r²SCAN to hybrids and G₀W₀, it took 0.45 eV off the gap in the median, and up to 1.7. Here k is in the reciprocal axes of the conventional cell."], "on_the_method": {"caveats": ["Its layers, chains or molecules are all but unbound in this functional, so its volume probably depends on where the relaxation stopped."]}}, "run_times": {"this_calculation": ["BLYP single point (8 atoms, 3×3×3 k-mesh, spin-polarised): 6 s on 4 vCPUs (AMD EPYC).", "BLYP relaxation, 2 runs (8 atoms): 8 s (16 k-points, cell with vacuum, 2 steps) and 80 s (3×3×3 k-mesh, 27 steps) on 4 vCPUs (AMD EPYC).", "BLYP relaxation (8 atoms, 64 k-points, 2 steps): 15 s on 16 vCPUs (Intel Xeon).", "BLYP single point with band energies, 3 runs (8 atoms, 16 k-points, cell with vacuum): from 8 s (bands at 15 k-points) to 19 s (bands at 40 k-points) on 4 vCPUs (AMD EPYC), summing to 43 s.", "Together these used 13 vCPU-minutes."]}}